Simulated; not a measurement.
{"formula": "Hf2Cd", "space_group": "I4/mmm", "property": "plasma frequency and Fermi velocity", "method": {"name": "r²SCAN", "program": "The DFT code and BoltzTraP2 26.3.1", "known_error": "In our tests on 28 metals, its plasma frequencies missed the measured ones by 13% in the median and were mostly too high, most of all in the magnets Fe and FeSn, at 1.7 and 2.6 times the measured."}, "notes": ["BoltzTraP2 interpolated the bands from 1826 irreducible k-points. The sums over the Fermi surface are at 300 K, without spin–orbit coupling. The plasma frequency is Drude's, unscreened. All electrons are taken to have one mean free path λ, which isn't calculated. Correlations that make electrons heavier are left out."], "values": {"plasma_frequency_eV": 3.7, "rms_fermi_velocity_1e5_m_per_s": 4.56, "resistivity_times_mean_free_path_1e-16_ohm_m2": 17.4, "lowest_plasma_frequency_eV": 3.45, "highest_plasma_frequency_eV": 3.82, "resistivity_times_mean_free_path_along_best_axis_1e-16_ohm_m2": 15.6, "resistivity_times_mean_free_path_along_worst_axis_1e-16_ohm_m2": 22.5}, "structure": {"cell": {"a": 3.065, "c": 13.796}, "sites": [["Hf", "4e", 0, 0, 0.3279], ["Cd", "2a", 0, 0, 0]], "relaxed_in": "r²SCAN", "starting_structure": "a calculated one from the Materials Project"}, "ground_state": {"method": "r²SCAN", "program": "dft", "energy_above_hull_meV_per_atom": 0, "magnetic_order": "none"}, "notes_on_the_results": {"notes": ["The plasma frequency is 3.82 eV in the ab plane and 3.45 along c, with a root mean square of 3.70. On their own k-mesh, these sums have 0.54 states per eV and atom at the Fermi level.", "The resistivity times λ is 15.6 × 10⁻¹⁶ Ω m² in the ab plane and 22.5 along c, with a harmonic mean of 17.4."]}, "run_times": {"this_property": ["r²SCAN single point with band energies, 6 runs (3 atoms, 675 k-points): from 11 s (bands at 108 k-points) to 15 s (bands at 320 k-points) on 4 vCPUs (AMD EPYC), summing to 75 s.", "r²SCAN single point with band energies (3 atoms, 675 k-points, bands at 1,826 k-points): 12 s on 16 vCPUs (AMD EPYC).", "BoltzTraP2, band interpolation and Boltzmann transport, 4 runs (3 atoms, 3 bands): from 7 s (264 irreducible k-points) to 27 s (1,826 irreducible k-points) on 4 vCPUs (AMD EPYC), summing to 51 s.", "Together these used 12 vCPU-minutes."]}}